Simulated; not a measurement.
{"formula": "Ca3Mn2Si3O12", "space_group": "I4_1/a", "property": "effective masses", "method": {"name": "r²SCAN+U without spin–orbit coupling or phonons, as the bare bands' conductivity masses, averaged over each edge's carriers at 300 K", "program": "The DFT code and BoltzTraP2 26.3.1"}, "notes": ["A carrier's mass is the harmonic mean over directions.", "The distance to the next band is the least at one k-point, among the states within 0.1 eV of the edge.", "The moments are held in their order, which a real crystal may have lost at 300 K. Another order, even of nearly the same energy, can halve or double a heavy mass.", "These masses can depend strongly on the U, and with the same U two codes differed by a quarter in one of our tests. Real carriers in such a crystal may hop as small polarons, which are left out.", "Coordinates of k are in the reciprocal axes of the conventional cell.", "The remaining notes are on the crystal's structure and ground state.", "In our tests on oxides, the gap in r²SCAN with a U missed measured ones by 0.5 eV on average, and was about as often too wide as too narrow.", "r²SCAN+U can choose the wrong magnetic order, or give one to a crystal that really has none.", "With a U, an order of the d orbitals can distort a crystal far more than it really does."], "caution": "Some of these results are doubtful; see the notes after them.", "structure": {"origin_choice": 2, "cell": {"a": 12.058, "c": 12.099}, "sites": [["Ca", "8e", 0, 0.25, 0.3726], ["Ca", "16f", 0.1251, 0.0025, 0.7502], ["Mn", "8c", 0, 0, 0], ["Mn", "8d", 0, 0, 0.5], ["Si", "4a", 0, 0.25, 0.125], ["Si", "4b", 0, 0.25, 0.625], ["Si", "16f", 0.1251, 0.4959, 0.7588], ["O", "16f", 0.0377, 0.4478, 0.8534], ["O", "16f", 0.0411, 0.0469, 0.3337], ["O", "16f", 0.0447, 0.1528, 0.0407], ["O", "16f", 0.0501, 0.3434, 0.5386], ["O", "16f", 0.1472, 0.0424, 0.5418], ["O", "16f", 0.1658, 0.4638, 0.0583]], "relaxed_in": "r²SCAN+U (U = 1.7 eV on Mn)", "starting_structure": "a calculated one from the Materials Project"}, "values": {"electron_mass_mₑ": 19, "electron_masses_by_direction_mₑ": {"in the ab plane": 15, "along c": 48}, "electron_density_of_states_mass_mₑ": 10, "effective_density_of_conduction_states_at_300_K_per_cm3": 8.3e+20, "conduction_bottom_at": "Γ", "distance_to_the_next_conduction_band_of_its_spin_eV": 0.0, "hole_mass_mₑ": 35, "hole_masses_by_direction_mₑ": {"in the ab plane": 31, "along c": 49}, "hole_density_of_states_mass_mₑ": 16, "effective_density_of_valence_states_at_300_K_per_cm3": 1.6e+21, "valence_top_at": "near k = (0.26, 0.44, 0)", "distance_to_the_next_valence_band_of_its_spin_eV": 0.0}, "ground_state": {"method": "r²SCAN+U", "program": "dft", "energy_above_hull_meV_per_atom": 5, "magnetic_order": "antiferromagnetic"}, "notes_on_the_results": {"notes": ["The valence band comes within 0.02 eV of its top at Γ too.", "The gap of these bands, 1.42 eV, is well under HSE06's, 2.97, but HSE06 can overstate the gaps of such compounds, so either may be the nearer.", "The remaining notes are on the crystal's structure and ground state.", "The crystal's relaxation began in space group Ia-3d with 80 atoms in the primitive cell, and didn't keep that symmetry."], "on_the_method": {"known_error": "We have no test on magnets or on bands as narrow as its electrons' and holes', whose masses depend strongly on the functional and the U, and whose real carriers often hop as small polarons."}}, "run_times": {"this_property": ["r²SCAN+U single point with band energies, 8 runs (80 atoms, 45 k-points, spin-polarised): from 54 s (bands at 1 k-point) to 6.9 min (bands at 160 k-points) on 16 vCPUs (AMD EPYC), summing to 37 min.", "BoltzTraP2, band interpolation and Boltzmann transport (80 atoms, 16 bands, 196 irreducible k-points): 5 s on 4 vCPUs (AMD EPYC).", "Together these used 9.8 vCPU-hours."]}}